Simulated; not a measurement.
{"kind": "a ferroelectric domain wall's energy and its barrier to moving", "material": "HfO₂", "phase": "the polar orthorhombic phase (Pca2₁), with its long axis a, its polar and spacer layers of oxygen stacked along b, and its polar axis c. Its non-polar parent is taken as the cubic fluorite", "condition": "on its own relaxed lattice", "wall": "180° wall on (010), with the tetragonal pattern kept and the polar layers shifted by half a cell", "domains": "B is A under the operation (a,−b,−c) about a cation's site of the cubic fluorite. The tetragonal pattern is the oxygen columns' alternating shift along a.", "route": "As the wall moves, each oxygen stays within its own tetrahedron of cations.", "method": "Plane-wave PAW DFT at 0 K, with no applied field and no zero-point energy, in our DFT code, whose builds are named with the runs below. The main method is r²SCAN+rVV10, on whose forces the structures were relaxed. The periodic cell has 132 sites and two walls, and is 55 Å long. Its first two vectors are the single domain's, and its third was free. The two domains were joined at a plane and relaxed, from 1 start. The learned potential PET-MAD then relaxed 15 shaken or shifted copies of one wall, and DFT tried 2 of the other forms that it found. The step is a climbing elastic band of 7 images, on which one wall moves by 5.02 Å to its next like place, everywhere at once. PET-MAD relaxed 6 starting paths, and DFT 2 of them, with steps that the potential proposed. For those starts and steps, a rough term for long-range electric fields was added to the potential. All that was done again in r²SCAN and PBEsol, each from its own relaxed crystal. The values in LDA and HSE06 are single points on the main method's structures, stretched to each one's own lattice, which tend to agree better than separate relaxations would. Our DFT code's energies are on a 4×4×1 k-mesh through Γ, where the relaxations had it shifted, at a cutoff of 540 eV (510 in HSE06). Its search for lower electronic states was on for each of those points, which were closed shells, without spin. A real wall moves far more easily, by small nuclei and with the help of heat.", "numerical_checks": "In a few early wurtzites and PbTiO₃, VASP's wall energies and barriers on the same structures lay within 3% of these. In 19 walls a search three times as wide changed no energy by over 0.1%, and lowered no barrier by over 3.4 mJ/m² (7%). In short cells of 17 wurtzites and PbTiO₃ the RPA's wall energies lay 3 to 14% over r²SCAN's, and its barriers within 9%. In AgI, CuI and CuBr its energies were 25 to 290% higher, and its barriers up to 41%. In nine fluorites its energies lay within 3%, but for the Pbca wall's, which were about 10 mJ/m² (35 to 71%) lower, and its barriers were up to 54% higher. In longer cells GaN's values moved by under 1%, and the energy and barrier of PbTiO₃'s 90° wall by 1.5 and 11%.", "series": ["Domain walls in HfO₂, on its own relaxed lattice, changing the wall", "The 180° wall on (010), with the tetragonal pattern kept and the polar layers shifted by half a cell, moving so that each oxygen stays within its own tetrahedron of cations, in bulk HfO₂ that is strained across its polar axis, changing the biaxial strain", "The 180° wall on (010), with the tetragonal pattern kept and the polar layers shifted by half a cell, moving so that each oxygen stays within its own tetrahedron of cations, in bulk HfO₂ that is strained across its polar axis, changing the strain along a", "The 180° wall on (010), with the tetragonal pattern kept and the polar layers shifted by half a cell, moving so that each oxygen stays within its own tetrahedron of cations, in bulk HfO₂ that is strained across its polar axis, changing the strain along b", "The 180° wall on (010), with the tetragonal pattern kept and the polar layers shifted by half a cell, moving so that each oxygen stays within its own tetrahedron of cations, in crystals of the fluorite family on their own lattices, changing the crystal"], "lab_check": "No measured wall energy, barrier or binding energy was found for HfO₂ or ZrO₂, so these values are unchecked. Of the first twelve 180° walls calculated in Hf₀.₅Zr₀.₅O₂, the main method's lowest is the one that is locally Pbca, which is the one that has been imaged (PMC8814215). That is a weak test, since earlier calculations agree. A preprint's line scans find more La at two of HfO₂'s walls than in the domains (arXiv:2603.15041), and our mark, set beforehand, was that La paired with a vacancy binds by over 0.05 eV at more than half of the walls. It does so at four of the six that were calculated, one of them by only 0.07 eV, and the other two give no binding, since the vacancy hops. That too is weak, as it tests only a sign, and our rule for telling a hop was settled after those runs.", "wall_energy_mJ_per_m2": {"r²SCAN+rVV10": 404.0, "r²SCAN": 377.2, "PBEsol": 373.7, "LDA": 404.4, "HSE06": 355.0}, "barrier_to_one_step_mJ_per_m2": {"r²SCAN+rVV10": 82.0, "r²SCAN": 50.0, "PBEsol": 78.8, "LDA": 130.1, "HSE06": 33.6}, "agreement": "The methods agree on the sign of the wall's energy, and span 12% of the largest value. The methods agree on the sign of the barrier, and span 74% of the largest value.", "frame": "The wall lies in the xy plane, with the domain A above it and B below, and a step moves it upwards, so that B grows. From the non-polar parent, A's cations are shifted against its anions towards +x, and B's towards −x, and at a 90° wall both towards +z as well. A row is a line of atoms along x.", "in_r²SCAN+rVV10": {"single_domain": {"lattice_Å": {"a": 5.231, "b": 5.018, "c": 5.043}, "change_of_polarisation_as_the_wall_passes_by_Berry_phases_µC_per_cm2": 108.0}, "expansion_across_the_wall_pm": 8, "offset_of_A's_cation_lattice_from_B's_along_x_and_y_pm": [-5, 0], "rows_across_the_wall": {"columns": "element, height above the wall (Å), shift along x (Å) from the middle of its four cations in the cubic parent", "rows": ["O -8.8 0.562", "O -8.8 0.566", "O -6.3 0.006", "O -6.3 0.005", "O -3.8 0.467", "O -3.8 0.514", "O -1.3 0.041", "O -1.3 -0.052", "O 1.3 -0.041", "O 1.3 0.052", "O 3.8 -0.467", "O 3.8 -0.514", "O 6.3 -0.006", "O 6.3 -0.005", "O 8.8 -0.562", "O 8.8 -0.567"]}, "bonds_and_charges": {"about": "An ion's neighbours are the counter-ions within 1.27 times the mean of its three shortest bonds.", "in_a_domain": {"Hf": {"ions_by_number_of_neighbours": {"7": 4}, "shortest_mean_longest_bond_Å": [2.029, 2.143, 2.226], "least_and_most_Bader_charge": [2.73, 2.73]}, "O": {"least_and_most_Bader_charge": [-1.37, -1.36]}}, "within_2.9_Å_of_the_wall": {"Hf": {"ions_by_number_of_neighbours": {"7": 4, "8": 2}, "shortest_mean_longest_bond_Å": [2.024, 2.178, 2.384], "least_and_most_Bader_charge": [2.74, 2.74]}, "O": {"least_and_most_Bader_charge": [-1.38, -1.36]}}, "the_same_at_the_top_of_the_step": {"Hf": {"ions_by_number_of_neighbours": {"6": 2, "7": 4}, "shortest_mean_longest_bond_Å": [2.002, 2.127, 2.274], "least_and_most_Bader_charge": [2.73, 2.74]}, "O": {"least_and_most_Bader_charge": [-1.38, -1.34]}}}, "step": {"wall's_area_in_the_cell_Å2": 26.4, "images'_energies_meV": [0, 23, 81, 135, 135, 135, 83, 22, 0], "share_of_the_step's_dipole_by_formal_charges": [0.0, 0.09, 0.21, 0.41, 0.5, 0.59, 0.79, 0.91, 1.0], "furthest_move": "O, by 0.78 Å", "order": "The cell's 4 moving rows go partly out of step."}}, "in_r²SCAN": {"lattice_Å": {"a": 5.246, "b": 5.03, "c": 5.059}, "change_of_polarisation_as_the_wall_passes_by_Berry_phases_µC_per_cm2": 104.2}, "in_PBEsol": {"lattice_Å": {"a": 5.228, "b": 5.018, "c": 5.042}, "change_of_polarisation_as_the_wall_passes_by_Berry_phases_µC_per_cm2": 108.7}, "band_edges": {"about": "On the k-mesh, with the potentials lined up in the middles of the domains.", "r²SCAN+rVV10": {"gap_of_a_single_domain_eV": 4.981, "gap_of_the_cell_with_walls_eV": 4.928, "shifts_of_its_valence_and_conduction_edges_eV": [0.06, 0.01]}, "HSE06": {"gap_of_a_single_domain_eV": 6.114, "gap_of_the_cell_with_walls_eV": 6.058, "shifts_of_its_valence_and_conduction_edges_eV": [0.06, 0.01]}}, "structure_in_r²SCAN+rVV10": {"about": "The atoms within 5.5 Å of the plane where the domains were joined, in Å.", "cell": [[5.043, 0.0, 0.0], [0.0, 5.231, 0.0], [0.0, 0.0, 55.358]], "atoms": ["Hf 0.026 0.157 -5.129", "Hf 2.548 2.458 -5.129", "O 1.781 0.741 -4.091", "O 4.303 1.874 -4.091", "O 1.829 3.341 -3.474", "O 4.350 4.505 -3.474", "Hf 0.081 2.747 -2.460", "Hf 2.603 -0.133 -2.460", "O 1.344 1.499 -1.313", "O 3.866 1.115 -1.313", "O 1.251 4.172 -1.202", "O 3.772 3.674 -1.202", "Hf 0.004 0.054 0.007", "Hf 2.525 2.561 0.008", "O 1.185 1.116 1.328", "O 3.707 1.500 1.328", "O 1.278 3.675 1.216", "O 3.800 4.173 1.216", "Hf -0.074 2.748 2.475", "Hf 2.448 -0.132 2.475", "O 0.748 1.874 4.106", "O 3.270 0.741 4.106", "O 0.701 4.505 3.488", "O 3.222 3.342 3.488", "Hf -0.018 0.158 5.143", "Hf 2.503 2.458 5.143"]}, "run_times": ["r²SCAN+rVV10 relaxation of the unit cell in our DFT code, with starts or steps proposed by the learned potential PET-MAD, and its Berry phases (12 atoms): 73 s on 8 vCPUs (AMD EPYC).", "r²SCAN+rVV10 relaxations and elastic bands of a clean wall in our DFT code, with starts or steps proposed by the learned potential PET-MAD (132 atoms): 6,524 s on 16 vCPUs (AMD EPYC).", "r²SCAN+rVV10 single points in our DFT code, with a search for lower electronic states (132 atoms): 1,266 s on 16 vCPUs (AMD EPYC).", "LDA relaxation of the unit cell in our DFT code, with starts or steps proposed by the learned potential PET-MAD, and its Berry phases (12 atoms): 55 s on 8 vCPUs (AMD EPYC).", "LDA single points in our DFT code, with a search for lower electronic states (132 atoms): 337 s on 16 vCPUs (AMD EPYC).", "HSE06 relaxation of the unit cell in our DFT code, with starts or steps proposed by the learned potential PET-MAD (12 atoms): 63 s on 8 vCPUs (AMD EPYC).", "HSE06 single points in our DFT code, with a search for lower electronic states (132 atoms): 159 s on one H200.", "r²SCAN relaxation of the unit cell in our DFT code, with starts or steps proposed by the learned potential PET-MAD, and its Berry phases (12 atoms): 61 s on 8 vCPUs (AMD EPYC).", "r²SCAN relaxations and elastic bands of a clean wall in our DFT code, with starts or steps proposed by the learned potential PET-MAD (132 atoms): 5,185 s on 16 vCPUs (AMD EPYC).", "r²SCAN single points in our DFT code, with a search for lower electronic states (132 atoms): 1,147 s on 16 vCPUs (AMD EPYC).", "PBEsol relaxation of the unit cell in our DFT code, with starts or steps proposed by the learned potential PET-MAD, and its Berry phases (12 atoms): 63 s on 8 vCPUs (AMD EPYC).", "PBEsol relaxations and elastic bands of a clean wall in our DFT code, with starts or steps proposed by the learned potential PET-MAD (132 atoms): 5,711 s on 16 vCPUs (AMD EPYC).", "PBEsol single points in our DFT code, with a search for lower electronic states (132 atoms): 359 s on 16 vCPUs (AMD EPYC)."]}